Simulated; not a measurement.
{"formula": "Ag3VO4", "space_group": "C2/c", "property": "band gap", "method": {"name": "HSE06, without phonons or spin–orbit coupling, but for the values that name the coupling", "program": "dft", "known_error": "In our tests on 25 oxides of early transition metals to which it gave 2 to 4 eV, HSE06 missed the measured gap, mostly an edge of absorption, by 0.4 eV on average, and was usually too wide."}, "notes": ["HSE06's band edges were sought on its k-mesh, at points where the ground state's bands lie at or near their edges, and where its own levels pointed to a narrower gap. So a place that symmetry doesn't fix is usually taken from those bands, and is only rough.", "Coordinates of k are in the reciprocal axes of the conventional cell."], "structure": {"cell": {"a": 10.086, "b": 4.984, "c": 10.205, "beta": 115.68}, "sites": [["Ag", "4a", 0, 0, 0], ["Ag", "8f", 0.2377, 0.4527, 0.0944], ["V", "4e", 0, 0.5347, 0.25], ["O", "8f", 0.0928, 0.3318, 0.3981], ["O", "8f", 0.1209, 0.2665, 0.7132]], "relaxed_in": "r²SCAN", "starting_structure": "a measured one from the Crystallography Open Database"}, "values": {"band_gap_eV": 2.05, "gap_type": "indirect", "valence_top_at": "near k = (0, 0.59, 0)", "conduction_bottom_at": "Γ", "least_direct_gap_eV": 2.45, "least_direct_gap_at": "near k = (0, 0.3, 0)", "band_gap_with_spin_orbit_eV": 2.04}, "ground_state": {"method": "r²SCAN", "program": "dft", "energy_above_hull_meV_per_atom": 0, "band_gap_eV": 1.16, "magnetic_order": "none"}, "notes_on_the_results": {"notes": ["The gap with spin–orbit coupling is HSE06's, less the 0.01 eV that the coupling takes from the gap in r²SCAN on this structure."]}, "run_times": {"this_property": ["HSE06 single point with band energies (16 atoms, 64 k-points, bands at 3 k-points): 2.9 min on 16 vCPUs (AMD EPYC).", "r²SCAN+SOC single point with band energies (16 atoms, 50 k-points, with a search for the band edges): 9.2 min on 16 vCPUs (AMD EPYC).", "Together these used 3.2 vCPU-hours.", "Of these, the runs added for a study of the band edges with spin–orbit coupling used 2.4 vCPU-hours."]}}